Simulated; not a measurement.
{"film": "amorphous In–Ga–Zn oxide (In:Ga:Zn = 5:1:3)", "defect": "an added water molecule", "series": "Water molecules in amorphous In–Ga–Zn oxide (In:Ga:Zn = 5:1:3), from site to site", "method": "Plane-wave PAW DFT in our DFT code, at the one k-point (¼, ¼, ¼) and at the film's own fixed lattice. r²SCAN found the structures, with the middle of a smooth cutoff at 330 eV in the searches and then at 540 eV. HSE06, DD-PBE0 and HISS are single points at those structures, at 510 eV. DD-PBE0 has 1/ε∞ = 0.255 of exact exchange, by the film's calculated ε∞, and HISS is a double range-separated hybrid. An even number of electrons was relaxed without spin, and then tested for a lower magnetic state in r²SCAN, but not in the hybrids. \"HSE06, relaxed\" is no single point, but has each structure converged again in HSE06. At each charge DFT relaxed starting structures about the site. Where a first round of those gave a form of the wanted sort, with an even number of electrons, a learned potential proposed more. The lowest form of that sort was taken, which needn't be the lowest in the cell. Where hops were searched, it then settled, step by step, into any lower minimum that it reaches with its charge kept, either over less than 0.2 eV or, if that minimum is no hop away, by a way no higher than its lowest hop. The film wasn't annealed about it. Only the neutral molecule was searched, whole or split into two hydroxyls. For those, each H in turn was also tried on every O within 6 Å of the chosen one, so they needn't be neighbours. The first starts lay within about 3.5 Å of the chosen O, and were followed wherever they relaxed to. No dispersion correction was added, which would lower a molecule's energy in the film. Its turning and rattling are treated as harmonic vibrations, which is crude in a wide void. A formation energy counts from the free molecule at rest. The edges are from a 2×2×2 mesh through Γ. Electrons that spread over more than a quarter of the atoms are the band's, and give no value. Atoms' charges and spins, lengths and harmonic wavenumbers are r²SCAN's, the last with all but the defect's own atoms held. A free energy adds the ideal gases, those atoms' modes and an O₂'s spin states, less the chosen O's three modes for each O of the film that those atoms include or replace, and no other change in the film's vibrations or edges. To see whether the glass itself had relaxed, each of r²SCAN's forms was undone and relaxed, which can miss a gain. A form one hop away wasn't, and may include one. It's the end of a hop that was recorded, and others may end lower. In, Ga and Zn count as bonded to O, F or N within 2.65, 2.35 and 2.5 Å, and to Cl within 0.35 more. Two anions are bonded within 2.1 Å, or 2.3 with Cl. A metal's count of O leaves out an added O₂. Its bond to O is broken or made if it passes that length by 0.15 Å on both sides. Coordinates are in Å from the middle of the defect's anions, or from the O that has most of a lone hole, as are a form's distances to the chosen site and to other forms. The film's change leaves out any atom that is added or taken out, with its bonds.", "film's_making": "The film is modelled by 6 cubic, periodic and stoichiometric cells of 168 atoms, with no surface and no hydrogen of their own. A learned potential cooled each from a melt, at 10 K/ps from 1,900 to 700 K, at no pressure. 2 more of this film's cells were dropped for beginning to crystallise. r²SCAN relaxed the cells to zero pressure, though a cube keeps a shear stress of about 1 GPa, and aged them: it put a vacancy (neutral, and +2) or a proton at each O, or a hydride beside each metal atom, relaxed, undid that and relaxed again, and kept any form that was over 0.04 eV lower with no O–O or metal–metal bond. A wider search can still find lower ones. A sputtered or ALD film isn't made so, and its structure may differ.", "known_errors": "At 30 sites of ten such defects in three compositions, r²SCAN's search was repeated with up to twice the starts and other random shakes. Of their 55 forms, 51 kept their energy within 0.05 eV. The other four differed by 0.3 to 0.5 eV (20 to 35% of r²SCAN's mean gap), two each way, so a search can miss a lower form. In cells four times as large, relaxed again in r²SCAN at the lower cutoff and with no new search, 55 formation energies moved by 0.13 eV, and 39 levels by 0.12 (root mean squares; both about 9% of that gap). Those of charged added O, of two holes and of two trapped electrons moved by up to 0.5. At the same structures, 16 r²SCAN levels differed in VASP by 0.04 eV, and 47 formation energies by 0.08 (root mean squares; 3 and 6% of that gap).", "lab_check": "No energy or level of this defect in an amorphous film was compared with a measurement, so those and their trends with composition are unchecked. In crystals, the enthalpies of making Zn(OH)₂, GaOOH and In(OH)₃ from their metals' oxides and water vapour were compared with measured ones, at 298 K and with r²SCAN's harmonic modes. HSE06's were 20% off (0.14 eV for each H₂O; a root mean square), within our bar of 0.2 eV, DD-PBE0's 19%, HISS's 18% and r²SCAN's 6%. HSE06's changes between metals were off by 97% of the measured changes (0.2 eV), which misses our bar of 50%, mostly as it binds GaOOH's water too weakly. The other hybrids' were about as far off, and r²SCAN's by 25%.", "cell": {"atoms": "In40 Ga8 Zn24 O96", "side_Å": 13.02, "film's_density_g/cm³": 6.31}, "site": "cell 4, site 127, an O that was chosen beside its cell's widest void", "cell's_gap_eV": {"r²SCAN": 1.19, "HSE06": 2.26, "DD-PBE0": 3.0, "HISS": 3.17, "HSE06, relaxed": 2.32}, "charges": [{"charge": "0", "starting_structures": "172", "it_is": "two hydroxyls", "its_anions": [{"atom": "O", "its_metals_(and_how_many_O_each_has)": "Zn at 2.06 Å (4 O), In at 2.23 Å (6 O), In at 2.24 Å (6 O)", "Bader_charge_e": -1.31}, {"atom": "O", "its_metals_(and_how_many_O_each_has)": "Zn at 2.08 Å (4 O), In at 2.15 Å (5 O), In at 2.51 Å (6 O)", "Bader_charge_e": -1.24}], "hydrogen": [{"nearest_O_Å": 0.967, "next_O_Å": 2.51, "between_those_O_Å": 2.87, "nearest_O's_metals": "Zn at 2.08 Å (4 O), In at 2.15 Å (5 O), In at 2.51 Å (6 O)", "other_H_Å": 4.758, "Bader_charge_e": 0.56}, {"nearest_O_Å": 1.0, "next_O_Å": 1.69, "between_those_O_Å": 2.67, "nearest_O's_metals": "Zn at 2.06 Å (4 O), In at 2.23 Å (6 O), In at 2.24 Å (6 O)", "other_H_Å": 4.758, "Bader_charge_e": 0.62}], "from_the_chosen_site_Å": 3.83, "film's_change": {"furthest_move": "In by 1.03 Å", "move_over_0.5_Å": "1 In", "bonds_broken": "1 In–O and 2 Zn–O", "bonds_made": "1 Zn–O"}, "atoms_within_3.5_Å_xyz": "In 0.75 0.14 0.00; O -1.04 -0.95 -0.38; H -1.73 -0.12 0.92; O 0.10 1.52 -1.38; O 1.06 -0.98 1.76; O 0.91 1.74 1.42; In -1.64 0.44 -1.93; O -2.04 0.58 1.56; O 2.04 -0.58 -1.56; Zn -0.45 -2.80 0.26; H 1.72 -0.13 -2.36; Zn -0.91 2.21 2.10; Zn 1.65 0.58 2.95", "its_own_atoms'_wavenumbers_cm⁻¹": [3740, 3004, 1048, 1024, 823, 605, 410, 402, 360, 352, 334, 255], "formation_energy_eV": {"r²SCAN": -1.04, "HSE06": -0.76, "DD-PBE0": -0.78, "HISS": -0.96, "HSE06, relaxed": -0.76}, "to_add_for_a_free_energy_eV": {"against": "0.01 bar of H₂O", "100 °C": 0.84}, "lowest_form_of_the_other_sort": {"it_is": "a whole molecule", "its_anions": [{"atom": "O", "its_metals_(and_how_many_O_each_has)": "Zn at 2.04 Å (4 O)", "Bader_charge_e": -1.3}], "hydrogen": [{"nearest_O_Å": 1.028, "next_O_Å": 1.48, "between_those_O_Å": 2.5, "nearest_O's_metals": "Zn at 2.04 Å (4 O)", "other_H_Å": 1.63, "Bader_charge_e": 0.64}, {"nearest_O_Å": 0.99, "next_O_Å": 1.64, "between_those_O_Å": 2.54, "nearest_O's_metals": "Zn at 2.04 Å (4 O)", "other_H_Å": 1.63, "Bader_charge_e": 0.62}], "from_the_chosen_site_Å": 2.43, "film's_change": {"furthest_move": "Zn by 0.48 Å", "bonds_broken": "1 In–O and 1 Zn–O", "bonds_made": "1 In–O"}, "its_own_atoms'_wavenumbers_cm⁻¹": [3192, 2481, 1610, 1106, 886, 860, 394, 270, 183], "formation_energy_eV": {"r²SCAN": -0.72, "HSE06": -0.46, "DD-PBE0": -0.47, "HISS": -0.57, "HSE06, relaxed": -0.46}, "to_add_for_a_free_energy_eV": {"against": "0.01 bar of H₂O", "100 °C": 0.83}}}], "two_hydroxyls_over_the_whole_molecule_eV": {"r²SCAN": -0.31, "HSE06": -0.3, "DD-PBE0": -0.31, "HISS": -0.4, "HSE06, relaxed": -0.3}, "note_on_the_runs": "A run of rough relaxations has up to four, with the time of all and the steps of the longest.", "run_times": ["rough r²SCAN relaxations of a search, in our DFT code, 46 runs (168 to 171 atoms): 63 to 1,872 s each on 4 vCPUs (AMD EPYC, Intel Xeon).", "relaxations with a learned potential, and not DFT (171 atoms): 7 s on one shared H100.", "r²SCAN relaxation and single point, in our DFT code, 3 runs (168 to 171 atoms): 183 to 319 s each on 8 vCPUs (AMD EPYC, Intel Xeon).", "single points in HSE06, DD-PBE0, HISS, with the search for lower states, in our DFT code, 2 runs (171 atoms): 758 to 788 s each on 16 vCPUs (AMD EPYC).", "HSE06 relaxation and single point, in our DFT code (171 atoms): 467 s on 16 vCPUs (AMD EPYC).", "r²SCAN force constants by finite differences, in our DFT code, 3 runs (168 to 171 atoms): 496 to 674 s each on 8 vCPUs (AMD EPYC, Intel Xeon).", "HSE06 relaxation and single point, in our DFT code (171 atoms): 32 s on one H100.", "the molecule H₂O in each method, with its modes, in our DFT code (3 atoms): 270 s on 8 vCPUs (AMD EPYC).", "rough r²SCAN relaxations of a search, in our DFT code (168 atoms): 12 s on one H200.", "r²SCAN relaxation and single point, in our DFT code (168 atoms): 15 s on one H200.", "single points in HSE06, DD-PBE0, HISS, with the search for lower states, in our DFT code (168 atoms): 44 s on one H200.", "HSE06 relaxation and single point, in our DFT code (168 atoms): 25 s on one H200.", "single points in r²SCAN, HSE06, DD-PBE0, HISS, with the search for lower states, in our DFT code (168 atoms): 146 s on one H200.", "single points in HSE06, with the search for lower states, in our DFT code (168 atoms): 41 s on one H200."]}